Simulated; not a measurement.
{"material": "amorphous Si₀.₆Mg₀.₄O₁.₆ on Si", "family": "amorphous insulators on silicon, germanium and other cubic channels", "design": {"channel": "Si", "host": "Si", "guest": "Mg", "share": 0.4, "nitrogen": 0}, "what": "one cell of amorphous Si₀.₆Mg₀.₄O₁.₆", "formula": "Mg18O72Si27", "method": "Quenched from the melt with the learned potential PET-MAD, which also gave the vibrations, and relaxed with its cell in r²SCAN (our DFT code). The gap with vibrations is from one snapshot, so its difference from the gap at rest is noisy. A gap is at Γ. It passes over one filled level for every 20 anions, and up to as many empty ones that are spread over fewer than ten atoms. The optical permittivity is from r²SCAN in VASP.", "check_against_measurements": {"summary": "This method failed its check, against internal photoemission from one group on 12 channels and photoemission from seven groups on silicon. Between channels, a change in the insulator's conduction edge over the channel's valence edge was 0.68 eV off (root mean square), where 0.5 was allowed and predicting no change gives 0.70. A change of insulator was 0.69 eV off for electrons, against 0.64, and 0.87 for holes, against 0.92. Without silica, both were about twice as far off as predicting no change. Against internal photoemission, the conduction edges of insulators other than silica lay 0.5 eV too low on silicon, on average, and 0.5 eV too high on germanium. Barriers for holes were 0.7 eV too high on average, and Al₂O₃'s and HfO₂'s on silicon 0.9 to 2.3 eV too high. Nine of the alloy channels weren't compared, SiGe among them. The channel's gap, which the barrier for electrons subtracts, is unchecked, as are the density, the permittivity and the bonds.", "properties": {}}, "caveats": ["By our own rule, a cell is partly crystallised if its cations' strongest Bragg peak is over half a perfect crystal's. Glassy ones have 0.15 to 0.4 of it, and some lie between.", "The hybrid's gaps of these glasses can miss those of real films by about 2 eV either way. Silica's is 9.9 eV against a measured 8.9 (Afanas'ev and Stesmans, 2000)."], "quench_ps": 14.1, "partly_crystallised": false, "density_g_cm3": 2.561, "optical_permittivity_zz": 2.374, "gap_ev": {"r2scan": 4.718, "hse06": 5.813, "dielectric_dependent_pbe0": 8.3, "dielectric_dependent_pbe0_with_vibrations": 7.826}, "cations": {"Mg": {"anions_around": 4.611, "median_bond_angstrom": 2.042}, "Si": {"anions_around": 4.0, "median_bond_angstrom": 1.629}}, "largest_force_left_ev_angstrom": 0.035, "structure_from_learned_potential": {"lattice_angstrom": [[11.561, 0.0, 0.0], [0.0, 11.561, 0.0], [0.0, 0.0, 11.561]], "sites_fractional": [["O", 0.4236, 0.246, 0.1073], ["O", 0.478, 0.1382, 0.5497], ["O", 0.8155, 0.9833, 0.084], ["O", 0.7675, 0.087, 0.8875], ["O", 0.9359, 0.2616, 0.599], ["O", 0.6146, 0.8465, 0.3977], ["O", 0.4945, 0.6988, 0.7057], ["Si", 0.9001, 0.2015, 0.7229], ["O", 0.3397, 0.6702, 0.8575], ["O", 0.0089, 0.1565, 0.0539], ["O", 0.6161, 0.3243, 0.5569], ["O", 0.0334, 0.6581, 0.9132], ["O", 0.4614, 0.2897, 0.7292], ["O", 0.2344, 0.1415, 0.9912], ["Si", 0.427, 0.7658, 0.5912], ["O", 0.4553, 0.9014, 0.5859], ["Si", 0.9088, 0.4127, 0.8666], ["Si", 0.2968, 0.2577, 0.0386], ["O", 0.7945, 0.114, 0.6708], ["Si", 0.9089, 0.3552, 0.4958], ["O", 0.25, 0.776, 0.0475], ["Si", 0.2791, 0.4152, 0.6039], ["Si", 0.1103, 0.9805, 0.5117], ["Mg", 0.3495, 0.0404, 0.6074], ["Si", 0.7091, 0.9294, 0.3406], ["O", 0.6517, 0.0036, 0.234], ["Mg", 0.866, 0.6556, 0.9685], ["O", 0.8565, 0.7687, 0.6347], ["O", 0.7628, 0.7124, 0.8386], ["Mg", 0.417, 0.5223, 0.4627], ["Mg", 0.044, 0.824, 0.945], ["Mg", 0.5765, 0.9923, 0.516], ["O", 0.094, 0.9805, 0.9604], ["O", 0.1776, 0.8538, 0.7965], ["Si", 0.7139, 0.0455, 0.7713], ["Si", 0.8267, 0.8137, 0.7592], ["Mg", 0.0325, 0.3162, 0.1045], ["O", 0.3552, 0.5224, 0.6619], ["O", 0.5544, 0.313, 0.9385], ["O", 0.5907, 0.6206, 0.2135], ["Si", 0.1215, 0.0776, 0.057], ["O", 0.5754, 0.0701, 0.7531], ["Mg", 0.1578, 0.3515, 0.8359], ["O", 0.3414, 0.0467, 0.7778], ["O", 0.8226, 0.1607, 0.2203], ["Mg", 0.1542, 0.0347, 0.785], ["O", 0.1736, 0.498, 0.2849], ["O", 0.8106, 0.4503, 0.5246], ["O", 0.2918, 0.7549, 0.6252], ["Si", 0.5847, 0.7005, 0.0964], ["Si", 0.3367, 0.7846, 0.1605], ["Mg", 0.8547, 0.1141, 0.4914], ["Mg", 0.5814, 0.6889, 0.3758], ["O", 0.8157, 0.4949, 0.9303], ["O", 0.4476, 0.688, 0.4792], ["O", 0.3263, 0.3272, 0.9144], ["O", 0.6555, 0.5143, 0.6795], ["Si", 0.6716, 0.4581, 0.5564], ["O", 0.9167, 0.3701, 0.2055], ["O", 0.3014, 0.5167, 0.0899], ["Mg", 0.9228, 0.0479, 0.9331], ["Si", 0.2967, 0.5374, 0.2242], ["O", 0.8462, 0.3053, 0.801], ["O", 0.9205, 0.881, 0.8381], ["O", 0.1844, 0.0431, 0.6127], ["O", 0.2121, 0.3057, 0.1365], ["Si", 0.7348, 0.0807, 0.1519], ["Mg", 0.321, 0.831, 0.8976], ["O", 0.0478, 0.6302, 0.4296], ["O", 0.688, 0.3453, 0.2572], ["O", 0.3186, 0.6757, 0.2509], ["O", 0.3198, 0.1284, 0.3118], ["O", 0.4679, 0.7788, 0.109], ["Si", 0.4545, 0.356, 0.8508], ["O", 0.0905, 0.6671, 0.6877], ["Mg", 0.9764, 0.7201, 0.5415], ["O", 0.0292, 0.4044, 0.4481], ["Si", 0.534, 0.203, 0.0237], ["O", 0.1967, 0.9592, 0.4022], ["O", 0.7112, 0.9041, 0.7474], ["Si", 0.2527, 0.0116, 0.284], ["O", 0.1539, 0.0325, 0.1842], ["O", 0.5997, 0.5198, 0.4453], ["O", 0.1821, 0.5156, 0.84], ["Si", 0.8187, 0.8492, 0.1361], ["O", 0.9215, 0.7808, 0.0738], ["Si", 0.4661, 0.0272, 0.835], ["O", 0.9682, 0.4925, 0.7616], ["O", 0.4748, 0.1003, 0.9539], ["Mg", 0.3319, 0.2849, 0.2678], ["O", 0.8513, 0.2666, 0.4026], ["Si", 0.0685, 0.5827, 0.7998], ["O", 0.65, 0.1662, 0.0828], ["O", 0.8183, 0.8612, 0.2785], ["O", 0.3296, 0.9049, 0.2307], ["O", 0.0919, 0.8477, 0.5722], ["O", 0.5895, 0.6493, 0.9663], ["O", 0.0035, 0.1342, 0.7865], ["Si", 0.1117, 0.513, 0.4117], ["Mg", 0.676, 0.5481, 0.8431], ["Si", 0.1672, 0.7864, 0.675], ["Mg", 0.234, 0.6096, 0.9753], ["O", 0.0198, 0.3699, 0.941], ["Mg", 0.6003, 0.7822, 0.8428], ["O", 0.3892, 0.3521, 0.5301], ["O", 0.728, 0.0208, 0.4452], ["Si", 0.4115, 0.5968, 0.7675], ["O", 0.2057, 0.3317, 0.679], ["O", 0.6991, 0.785, 0.0994], ["O", 0.9897, 0.0297, 0.4786], ["Si", 0.4925, 0.2694, 0.5914], ["Mg", 0.5838, 0.4637, 0.2749], ["O", 0.4801, 0.4933, 0.8382], ["O", 0.4769, 0.8924, 0.8701], ["Si", 0.8164, 0.2966, 0.2624], ["O", 0.397, 0.4559, 0.2953], ["O", 0.2284, 0.4912, 0.4959]]}, "structure_after_r2scan": {"lattice_angstrom": [[11.369, 0.042, -0.052], [0.042, 11.707, 0.07], [-0.052, 0.07, 11.437]], "sites_fractional": [["O", 0.4303, 0.2469, 0.11], ["O", 0.4761, 0.1411, 0.5494], ["O", 0.8229, 0.9823, 0.0885], ["O", 0.7682, 0.0858, 0.8891], ["O", 0.9384, 0.2643, 0.603], ["O", 0.6151, 0.8443, 0.3989], ["O", 0.495, 0.6991, 0.7058], ["Si", 0.8984, 0.2042, 0.7266], ["O", 0.338, 0.6694, 0.8564], ["O", 0.009, 0.1563, 0.0555], ["O", 0.6166, 0.3251, 0.5571], ["O", 0.0393, 0.6557, 0.9134], ["O", 0.459, 0.2924, 0.7281], ["O", 0.2379, 0.1428, 0.9971], ["Si", 0.426, 0.7673, 0.5897], ["O", 0.4525, 0.902, 0.5864], ["Si", 0.9074, 0.414, 0.8681], ["Si", 0.2998, 0.258, 0.0432], ["O", 0.7931, 0.1179, 0.6711], ["Si", 0.9087, 0.3564, 0.4983], ["O", 0.2404, 0.7745, 0.0467], ["Si", 0.2781, 0.418, 0.6006], ["Si", 0.1092, 0.9813, 0.51], ["Mg", 0.3471, 0.0424, 0.6088], ["Si", 0.7112, 0.9266, 0.3438], ["O", 0.6538, 0.0013, 0.2346], ["Mg", 0.8686, 0.6562, 0.9688], ["O", 0.8526, 0.7771, 0.6272], ["O", 0.7672, 0.714, 0.8345], ["Mg", 0.414, 0.5283, 0.4601], ["Mg", 0.0526, 0.8224, 0.9506], ["Mg", 0.5728, 0.9938, 0.5143], ["O", 0.0972, 0.9812, 0.9635], ["O", 0.1776, 0.8527, 0.7963], ["Si", 0.7134, 0.0467, 0.7714], ["Si", 0.8293, 0.817, 0.7558], ["Mg", 0.0332, 0.3136, 0.1068], ["O", 0.3588, 0.5226, 0.6572], ["O", 0.5591, 0.3096, 0.9363], ["O", 0.5947, 0.622, 0.2133], ["Si", 0.1238, 0.0781, 0.0601], ["O", 0.5726, 0.0713, 0.754], ["Mg", 0.1593, 0.3513, 0.8339], ["O", 0.3383, 0.0492, 0.7813], ["O", 0.8251, 0.1568, 0.231], ["Mg", 0.1522, 0.0326, 0.7878], ["O", 0.1666, 0.4986, 0.2792], ["O", 0.8111, 0.4524, 0.5267], ["O", 0.289, 0.7531, 0.6229], ["Si", 0.5853, 0.702, 0.0953], ["Si", 0.3313, 0.7797, 0.1599], ["Mg", 0.853, 0.1164, 0.4899], ["Mg", 0.5853, 0.688, 0.377], ["O", 0.8159, 0.4964, 0.9339], ["O", 0.4475, 0.6912, 0.4771], ["O", 0.3269, 0.3264, 0.9163], ["O", 0.6525, 0.5136, 0.6801], ["Si", 0.67, 0.4578, 0.5571], ["O", 0.9129, 0.366, 0.2049], ["O", 0.2981, 0.5147, 0.0844], ["Mg", 0.9254, 0.046, 0.935], ["Si", 0.2929, 0.5334, 0.22], ["O", 0.8435, 0.3074, 0.8038], ["O", 0.9262, 0.8799, 0.8362], ["O", 0.1791, 0.0422, 0.6153], ["O", 0.2152, 0.3039, 0.1432], ["Si", 0.7405, 0.0784, 0.1557], ["Mg", 0.3232, 0.8272, 0.8994], ["O", 0.0381, 0.6296, 0.4228], ["O", 0.681, 0.3402, 0.2554], ["O", 0.3152, 0.6696, 0.2486], ["O", 0.3329, 0.1199, 0.3097], ["O", 0.4624, 0.7738, 0.1031], ["Si", 0.4555, 0.3565, 0.851], ["O", 0.0848, 0.6704, 0.6848], ["Mg", 0.9731, 0.7244, 0.5341], ["O", 0.0285, 0.4049, 0.4464], ["Si", 0.5394, 0.2019, 0.0247], ["O", 0.205, 0.9595, 0.4073], ["O", 0.7118, 0.9075, 0.7475], ["Si", 0.2593, 0.0074, 0.2853], ["O", 0.1548, 0.0314, 0.189], ["O", 0.5985, 0.5199, 0.4439], ["O", 0.1838, 0.5137, 0.8309], ["Si", 0.8212, 0.848, 0.1384], ["O", 0.9238, 0.7786, 0.0756], ["Si", 0.4652, 0.0277, 0.8395], ["O", 0.9628, 0.4952, 0.7608], ["O", 0.4783, 0.0982, 0.9595], ["Mg", 0.3395, 0.2788, 0.2743], ["O", 0.8468, 0.2696, 0.4069], ["Si", 0.0669, 0.5825, 0.7957], ["O", 0.6594, 0.1658, 0.0823], ["O", 0.8218, 0.8576, 0.2825], ["O", 0.3293, 0.897, 0.232], ["O", 0.0884, 0.8498, 0.5692], ["O", 0.5939, 0.6513, 0.965], ["O", 0.0031, 0.1352, 0.7908], ["Si", 0.1065, 0.5148, 0.4071], ["Mg", 0.6765, 0.5513, 0.8423], ["Si", 0.1641, 0.7872, 0.6741], ["Mg", 0.2263, 0.6087, 0.9708], ["O", 0.0224, 0.3708, 0.9414], ["Mg", 0.602, 0.7844, 0.8409], ["O", 0.387, 0.3535, 0.5247], ["O", 0.7283, 0.0174, 0.4482], ["Si", 0.411, 0.5962, 0.7665], ["O", 0.2028, 0.3348, 0.6746], ["O", 0.6967, 0.791, 0.0998], ["O", 0.9893, 0.0322, 0.4682], ["Si", 0.4908, 0.271, 0.5899], ["Mg", 0.5821, 0.4647, 0.2722], ["O", 0.479, 0.4928, 0.841], ["O", 0.4778, 0.8935, 0.872], ["Si", 0.8126, 0.2935, 0.264], ["O", 0.3957, 0.4549, 0.2932], ["O", 0.2261, 0.4973, 0.4927]]}, "run_times": ["r²SCAN and HSE06 on the channel's crystal in our DFT code (8 atoms): 26 s on 16 vCPUs (Intel Xeon).", "melt, quench and vibrations of the glass with PET-MAD, 6 runs (117 atoms): 1,470 to 2,475 s each on 4 vCPUs (AMD EPYC, Intel Xeon).", "r²SCAN relaxation of the glass in our DFT code, 6 runs (117 atoms): 83 to 596 s each on 16 vCPUs (AMD EPYC, Intel Xeon).", "levels of the glass in our DFT code, once with HSE06 and twice with dielectric-dependent PBE0, 6 runs (117 atoms): 192 to 571 s each on 16 vCPUs (AMD EPYC, Intel Xeon).", "melt and quench of the insulator on the channel with PET-MAD, 10 runs (234 atoms): 640 to 1,475 s each on 16 vCPUs (AMD EPYC, Intel Xeon).", "r²SCAN relaxation of the stack in our DFT code, 10 runs (234 atoms): 103 to 280 s each on 16 vCPUs (AMD EPYC, Intel Xeon)."]}